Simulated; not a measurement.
{"formula": "MgZrRh", "space_group": "P4/nmm", "property": "plasma frequency and Fermi velocity", "method": {"name": "r²SCAN", "program": "The DFT code and BoltzTraP2 26.3.1", "known_error": "In our tests on 28 metals, its plasma frequencies missed the measured ones by 13% in the median and were mostly too high, most of all in the magnets Fe and FeSn, at 1.7 and 2.6 times the measured."}, "notes": ["BoltzTraP2 interpolated the bands from 462 irreducible k-points. The sums over the Fermi surface are at 300 K, without spin–orbit coupling. The plasma frequency is Drude's, unscreened. All electrons are taken to have one mean free path λ, which isn't calculated. Correlations that make electrons heavier are left out."], "caution": "The crystal's structure or ground state is in some doubt; see the notes after the results.", "structure": {"origin_choice": 2, "cell": {"a": 3.271, "c": 10.198}, "sites": [["Mg", "2c", 0.25, 0.25, 0.0969], ["Zr", "2c", 0.25, 0.25, 0.3972], ["Rh", "2c", 0.25, 0.25, 0.7493]], "relaxed_in": "r²SCAN", "starting_structure": "a calculated one from the Open Quantum Materials Database"}, "values": {"plasma_frequency_eV": 3.59, "rms_fermi_velocity_1e5_m_per_s": 4.29, "resistivity_times_mean_free_path_1e-16_ohm_m2": 17.4, "lowest_plasma_frequency_eV": 2.91, "highest_plasma_frequency_eV": 3.88, "resistivity_times_mean_free_path_along_best_axis_1e-16_ohm_m2": 15.4, "resistivity_times_mean_free_path_along_worst_axis_1e-16_ohm_m2": 23.9}, "ground_state": {"method": "r²SCAN", "program": "dft", "energy_above_hull_meV_per_atom": 25, "magnetic_order": "none"}, "notes_on_the_results": {"notes": ["The plasma frequency is 3.88 eV in the ab plane and 2.91 along c, with a root mean square of 3.59. On their own k-mesh, these sums have 0.49 states per eV and atom at the Fermi level.", "The resistivity times λ is 15.4 × 10⁻¹⁶ Ω m² in the ab plane and 23.9 along c, with a harmonic mean of 17.4.", "The remaining notes are on the crystal's structure and ground state.", "The crystal lies 25 meV per atom above another structure of this formula, one built by analogy with a form of MgRhGe, in space group Pnma."]}, "run_times": {"this_property": ["r²SCAN single point with band energies, 4 runs (6 atoms, 392 k-points): from 9 s (bands at 84 k-points) to 19 s (bands at 320 k-points) on 4 vCPUs (AMD EPYC), summing to 60 s.", "r²SCAN single point with band energies (6 atoms, 392 k-points, bands at 462 k-points): 13 s on 16 vCPUs (AMD EPYC).", "BoltzTraP2, band interpolation and Boltzmann transport, 3 runs (6 atoms, 6 bands): from 5 s (84 irreducible k-points) to 11 s (462 irreducible k-points) on 4 vCPUs (AMD EPYC), summing to 21 s.", "Together these used 8.9 vCPU-minutes."]}}